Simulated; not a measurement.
{"formula": "Rh2GeSb", "space_group": "Pmc2_1", "property": "Bader charges", "method": {"name": "r²SCAN, with Bader's analysis of the density", "program": "our DFT code", "known_error": "In our tests on over 100 crystals, our DFT code's and VASP's mean charges of an element differed by 0.01 e in the median, and by about 0.3 e at most, in perchlorates, where our DFT code's match a calculation with all the electrons."}, "notes": ["A Bader charge is not an oxidation state: in a salt it's usually smaller, and in an alloy it also counts how the atoms share the space.", "Our own script averages the atoms' charges, and gives any maximum of the density on a bond between two like atoms of a non-metal or metalloid to those atoms.", "Electrons between the atoms, as in an electride, count as an atom's unless the density has a maximum there.", "The values leave out spin–orbit coupling."], "structure": {"cell": {"a": 3.705, "b": 6.448, "c": 5.701}, "sites": [["Rh", "2a", 0, 0.0697, 0], ["Rh", "2b", 0.5, 0.4627, 0.0103], ["Ge", "2a", 0, 0.3474, 0.7163], ["Sb", "2b", 0.5, 0.1655, 0.3215]], "relaxed_in": "r²SCAN", "starting_structure": "a calculated one from the Open Quantum Materials Database"}, "values": {"mean_charges_e": {"Rh": -0.46, "Ge": 0.39, "Sb": 0.54}, "mean_basin_volumes_Å3": {"Rh": 17.3, "Ge": 15.0, "Sb": 18.6}}, "ground_state": {"method": "r²SCAN", "program": "our DFT code", "energy_above_hull_meV_per_atom": 15, "magnetic_order": "none"}, "notes_on_the_results": {"notes": ["The remaining notes are on the crystal's structure and ground state.", "The crystal lies 15 meV per atom above another structure of this formula, one built by analogy with a form of Rh₂GeP, in space group P2_1/c."]}, "run_times": {"this_property": ["Our DFT code, r²SCAN single point with Bader charges (8 atoms, 660 k-points): 71 s on 4 vCPUs (AMD EPYC)."]}}